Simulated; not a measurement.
{"formula": "RbBiBeS3", "space_group": "P2_1/m", "property": "Bader charges", "method": {"name": "r²SCAN+rVV10, with Bader's analysis of the density", "program": "our DFT code", "known_error": "In our tests on over 100 crystals, our DFT code's and VASP's mean charges of an element differed by 0.01 e in the median, and by about 0.3 e at most, in perchlorates, where our DFT code's match a calculation with all the electrons."}, "notes": ["Sites are numbered by element in the order of the structure's list, and are given only where an element's atoms differ by 0.05 e or more.", "A Bader charge is not an oxidation state: in a salt it's usually smaller, and in an alloy it also counts how the atoms share the space.", "Our own script averages the atoms' charges, and gives any maximum of the density on a bond between two like atoms of a non-metal or metalloid to those atoms.", "The values leave out spin–orbit coupling.", "The remaining notes are on the crystal's structure and ground state.", "Without spin–orbit coupling, the gap in r²SCAN+rVV10 of a compound of Pb, Bi or Po can be far wider than the real one, as it is in PbTe and Bi₂Te₃.", "With spin–orbit coupling a gap in r²SCAN+rVV10 is usually too narrow, so it needn't be nearer the real one than the gap without."], "structure": {"cell": {"a": 9.059, "b": 3.876, "c": 9.442, "beta": 106.13}, "sites": [["Rb", "2e", 0.2214, 0.25, 0.1766], ["Bi", "2e", 0.1491, 0.25, 0.6564], ["Be", "2e", 0.5981, 0.25, 0.0755], ["S", "2e", 0.4847, 0.25, 0.849], ["S", "2e", 0.839, 0.25, 0.1313], ["S", "2e", 0.8488, 0.25, 0.5656]], "relaxed_in": "r²SCAN+rVV10", "starting_structure": "a calculated one from the Alexandria database"}, "values": {"mean_charges_e": {"Rb": 0.83, "Bi": 1.38, "Be": 1.67, "S": -1.29}, "charges_of_unlike_sites_e": {"S1": -1.61, "S2": -1.26, "S3": -1.0}, "mean_basin_volumes_Å3": {"Rb": 27.1, "Bi": 22.3, "Be": 2.2, "S": 32.5}}, "ground_state": {"method": "r²SCAN+rVV10", "program": "our DFT code", "energy_above_hull_meV_per_atom": 70, "magnetic_order": "none"}, "notes_on_the_results": {"notes": ["The basins leave out 6% of the cell, where the density is under 0.001 electrons per bohr³."]}, "run_times": {"this_property": ["Our DFT code, r²SCAN+rVV10 single point with Bader charges (12 atoms, 120 k-points): 16 s on 16 vCPUs (Intel Xeon)."]}}